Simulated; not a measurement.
{"series": "Wet etching of SiF₃–SbH₂, with 3 further water molecules", "what_changes": "the etchant", "about": "These values are gathered from the members' own records, and the series may have further members that aren't given here. A pair of members is compared in the methods that have both. The methods disagree on it if two put it in opposite orders, each by more than any stated margin, and it's otherwise too close to tell if one is within that margin. Signs are counted likewise. A percentage is null where the mean size is within the margin. Agreement between methods doesn't show that they're right.", "quantities": [{"quantity": "the free-energy barrier at 25 °C, in kJ/mol, as the largest rise from the separate reactants, their complex or an intermediate", "methods_and_checks": ["Each cluster is a free molecule, whose name gives the bond that breaks after a dash, or as atoms 1 and 2 of its SMILES, and one step's rate isn't a film's etch rate. The functionals' values are def2-TZVPD single points by PySCF 2.15.1, in SMD water unless another continuum is named, on B3LYP-D4's structures, which a learned potential proposed, and with B3LYP-D4's vibrations. Any CCSD(T) is Psi4 1.11's DLPNO, with MP2's correction to the basis limit and ωB97M-V's solvation. The separate reactants are the cluster alone, and the etchant with its waters, each at 1 mol/L but for water, which is pure. Every method's barrier is along the path whose top is the lowest found by ωB97M-V, though it may start from a minimum beside that path, and every method's highest free energy is on that same path, which needn't be the lowest by the other methods. These calculations missed their check against measurements. ωB97M-V's barriers are 13 kJ/mol (17%) off on average for molecules in water, and order 49 of 53 clearly different pairs rightly, but its differences are about as far off as the measured ones are large. Against films' etch rates it's 27 kJ/mol (30%) off for Si, Ge and their compounds, and 44 (54%) too low for metals' oxides. It orders only 24 of 35 clear pairs of films rightly, and wrongly makes nitride faster than silica in dilute HF, and Ge slower than Si in H₂O₂.", {"for": ["OH⁻"], "about": "Water's own path also runs in such a bath, so a barrier above water's doesn't mean that this etchant slows the step."}, {"for": ["H₂O₂, as an oxidant", "HO₂⁻, as an oxidant", "peracetic acid, as an oxidant"], "about": "In our oxidations by peroxides, ωB97M-V is on average 14 kJ/mol (about 12% of the barrier) above CCSD(T) at 100 highest saddles whose O–O is over 1.7 Å, by up to 49, but on average level with it at 292 shorter ones. So a barrier with a long O–O is probably too high, and its choice between two mechanisms with unlike O–O lengths is unreliable."}, {"for": ["H₂O₂, as an oxidant", "HO₂⁻, as an oxidant", "peracetic acid, as an oxidant"], "about": "The products' complex is the lowest oxidised form that was found, which may lie further steps beyond the last saddle."}], "members": [{"member": "water", "note": "Associative.", "ωB97M-V": 57.6, "PBE0-D3(BJ)": 62.2, "r²SCAN-D4": 55.1, "LC-ωPBE-D3(BJ)": 59.6, "CCSD(T)": 62.9, "ωB97M-V in C-PCM": 56.3}, {"member": "OH⁻", "note": "Associative.", "ωB97M-V": 38.8, "PBE0-D3(BJ)": 36.3, "r²SCAN-D4": 33.8, "LC-ωPBE-D3(BJ)": 44.1, "CCSD(T)": 38.3, "ωB97M-V in C-PCM": 44.3}, {"member": "HF", "note": "Associative.", "ωB97M-V": 63.4, "PBE0-D3(BJ)": 66.6, "r²SCAN-D4": 53.4, "LC-ωPBE-D3(BJ)": 56.5, "CCSD(T)": 76.5, "ωB97M-V in C-PCM": 67.9}, {"member": "F⁻", "note": "Associative. Its record lists a doubt.", "ωB97M-V": 34.2, "PBE0-D3(BJ)": 36.3, "r²SCAN-D4": 32.1, "LC-ωPBE-D3(BJ)": 38.4, "CCSD(T)": 37.6, "ωB97M-V in C-PCM": 43.0}, {"member": "HF₂⁻", "note": "Associative. Its record lists a doubt.", "ωB97M-V": 35.2, "PBE0-D3(BJ)": 40.8, "r²SCAN-D4": 33.1, "LC-ωPBE-D3(BJ)": 41.7, "ωB97M-V in C-PCM": 32.5}, {"member": "H₂O₂, as an oxidant", "note": "Oxidation in several steps.", "ωB97M-V": 60.1, "PBE0-D3(BJ)": 42.9, "r²SCAN-D4": 29.0, "LC-ωPBE-D3(BJ)": 75.6, "ωB97M-V in C-PCM": 61.1}, {"member": "HO₂⁻, as an oxidant", "note": "Oxidation in several steps. Its record lists a doubt.", "ωB97M-V": 32.5, "PBE0-D3(BJ)": 36.4, "r²SCAN-D4": 30.9, "LC-ωPBE-D3(BJ)": 37.4, "ωB97M-V in C-PCM": 35.8}, {"member": "peracetic acid, as an oxidant", "note": "Oxidation in several steps.", "ωB97M-V": 50.0, "PBE0-D3(BJ)": 42.1, "r²SCAN-D4": 32.4, "LC-ωPBE-D3(BJ)": 60.7, "ωB97M-V in C-PCM": 67.0}], "agreement": {"margin": 4.0, "all methods": {"on_each_member's_sign": {"agree": 8, "disagree": 0}, "on_each_pair's_order": {"agree": 8, "disagree": 9, "too_close_to_tell": 11}}, "PBE0-D3(BJ) against ωB97M-V": {"on_each_member's_sign": {"agree": 8, "disagree": 0}, "on_each_pair's_order": {"agree": 17, "disagree": 0, "too_close_to_tell": 11}, "mean_difference": -1.03, "mean_absolute_difference_as_percent_of_the_mean_size": 12.6, "mean_absolute_difference_in_changes_between_members_as_percent_of_their_mean_size": 57.1}, "r²SCAN-D4 against ωB97M-V": {"on_each_member's_sign": {"agree": 8, "disagree": 0}, "on_each_pair's_order": {"agree": 10, "disagree": 2, "too_close_to_tell": 16}, "mean_difference": -9.0, "mean_absolute_difference_as_percent_of_the_mean_size": 19.4, "mean_absolute_difference_in_changes_between_members_as_percent_of_their_mean_size": 73.1}, "LC-ωPBE-D3(BJ) against ωB97M-V": {"on_each_member's_sign": {"agree": 8, "disagree": 0}, "on_each_pair's_order": {"agree": 19, "disagree": 1, "too_close_to_tell": 8}, "mean_difference": 5.27, "mean_absolute_difference_as_percent_of_the_mean_size": 15.1, "mean_absolute_difference_in_changes_between_members_as_percent_of_their_mean_size": 48.9}, "ωB97M-V in C-PCM against ωB97M-V": {"on_each_member's_sign": {"agree": 8, "disagree": 0}, "on_each_pair's_order": {"agree": 18, "disagree": 2, "too_close_to_tell": 8}, "mean_difference": 4.51, "mean_absolute_difference_as_percent_of_the_mean_size": 11.9, "mean_absolute_difference_in_changes_between_members_as_percent_of_their_mean_size": 47.9}, "CCSD(T) against ωB97M-V": {"on_each_member's_sign": {"agree": 4, "disagree": 0}, "on_each_pair's_order": {"agree": 5, "disagree": 0, "too_close_to_tell": 1}, "mean_difference": 5.32, "mean_absolute_difference_as_percent_of_the_mean_size": 11.5, "mean_absolute_difference_in_changes_between_members_as_percent_of_their_mean_size": 40.1}}}, {"quantity": "the path's highest free energy above the separate reactants at 25 °C, in kJ/mol", "methods_and_checks": ["Each cluster is a free molecule, whose name gives the bond that breaks after a dash, or as atoms 1 and 2 of its SMILES, and one step's rate isn't a film's etch rate. The functionals' values are def2-TZVPD single points by PySCF 2.15.1, in SMD water unless another continuum is named, on B3LYP-D4's structures, which a learned potential proposed, and with B3LYP-D4's vibrations. Any CCSD(T) is Psi4 1.11's DLPNO, with MP2's correction to the basis limit and ωB97M-V's solvation. The separate reactants are the cluster alone, and the etchant with its waters, each at 1 mol/L but for water, which is pure. Every method's barrier is along the path whose top is the lowest found by ωB97M-V, though it may start from a minimum beside that path, and every method's highest free energy is on that same path, which needn't be the lowest by the other methods. These calculations missed their check against measurements. ωB97M-V's barriers are 13 kJ/mol (17%) off on average for molecules in water, and order 49 of 53 clearly different pairs rightly, but its differences are about as far off as the measured ones are large. Against films' etch rates it's 27 kJ/mol (30%) off for Si, Ge and their compounds, and 44 (54%) too low for metals' oxides. It orders only 24 of 35 clear pairs of films rightly, and wrongly makes nitride faster than silica in dilute HF, and Ge slower than Si in H₂O₂.", {"for": ["OH⁻"], "about": "Water's own path also runs in such a bath, so a barrier above water's doesn't mean that this etchant slows the step."}, {"for": ["H₂O₂, as an oxidant", "HO₂⁻, as an oxidant", "peracetic acid, as an oxidant"], "about": "In our oxidations by peroxides, ωB97M-V is on average 14 kJ/mol (about 12% of the barrier) above CCSD(T) at 100 highest saddles whose O–O is over 1.7 Å, by up to 49, but on average level with it at 292 shorter ones. So a barrier with a long O–O is probably too high, and its choice between two mechanisms with unlike O–O lengths is unreliable."}, {"for": ["H₂O₂, as an oxidant", "HO₂⁻, as an oxidant", "peracetic acid, as an oxidant"], "about": "The products' complex is the lowest oxidised form that was found, which may lie further steps beyond the last saddle."}], "members": [{"member": "water", "ωB97M-V": 57.6, "PBE0-D3(BJ)": 62.2, "r²SCAN-D4": 55.1, "LC-ωPBE-D3(BJ)": 59.6, "CCSD(T)": 62.9, "ωB97M-V in C-PCM": 56.3}, {"member": "OH⁻", "ωB97M-V": 34.8, "PBE0-D3(BJ)": 36.3, "r²SCAN-D4": 33.8, "LC-ωPBE-D3(BJ)": 35.8, "CCSD(T)": 38.3, "ωB97M-V in C-PCM": 44.3}, {"member": "HF", "ωB97M-V": 63.4, "PBE0-D3(BJ)": 66.6, "r²SCAN-D4": 53.4, "LC-ωPBE-D3(BJ)": 56.5, "CCSD(T)": 76.5, "ωB97M-V in C-PCM": 67.9}, {"member": "F⁻", "ωB97M-V": 34.2, "PBE0-D3(BJ)": 36.0, "r²SCAN-D4": 32.1, "LC-ωPBE-D3(BJ)": 35.2, "CCSD(T)": 37.6, "ωB97M-V in C-PCM": 43.0}, {"member": "HF₂⁻", "ωB97M-V": 35.2, "PBE0-D3(BJ)": 40.8, "r²SCAN-D4": 33.1, "LC-ωPBE-D3(BJ)": 41.7, "ωB97M-V in C-PCM": 32.5}, {"member": "H₂O₂, as an oxidant", "ωB97M-V": 60.1, "PBE0-D3(BJ)": 42.9, "r²SCAN-D4": 29.0, "LC-ωPBE-D3(BJ)": 75.6, "ωB97M-V in C-PCM": 61.1}, {"member": "HO₂⁻, as an oxidant", "ωB97M-V": 32.5, "PBE0-D3(BJ)": 36.4, "r²SCAN-D4": 30.9, "LC-ωPBE-D3(BJ)": 35.6, "ωB97M-V in C-PCM": 35.8}, {"member": "peracetic acid, as an oxidant", "ωB97M-V": 50.0, "PBE0-D3(BJ)": 42.1, "r²SCAN-D4": 32.4, "LC-ωPBE-D3(BJ)": 60.7, "ωB97M-V in C-PCM": 67.0}], "agreement": {"margin": 4.0, "all methods": {"on_each_member's_sign": {"agree": 8, "disagree": 0}, "on_each_pair's_order": {"agree": 8, "disagree": 9, "too_close_to_tell": 11}}, "PBE0-D3(BJ) against ωB97M-V": {"on_each_member's_sign": {"agree": 8, "disagree": 0}, "on_each_pair's_order": {"agree": 17, "disagree": 0, "too_close_to_tell": 11}, "mean_difference": -0.563, "mean_absolute_difference_as_percent_of_the_mean_size": 12.4, "mean_absolute_difference_in_changes_between_members_as_percent_of_their_mean_size": 53.8}, "r²SCAN-D4 against ωB97M-V": {"on_each_member's_sign": {"agree": 8, "disagree": 0}, "on_each_pair's_order": {"agree": 10, "disagree": 2, "too_close_to_tell": 16}, "mean_difference": -8.5, "mean_absolute_difference_as_percent_of_the_mean_size": 18.5, "mean_absolute_difference_in_changes_between_members_as_percent_of_their_mean_size": 73.4}, "LC-ωPBE-D3(BJ) against ωB97M-V": {"on_each_member's_sign": {"agree": 8, "disagree": 0}, "on_each_pair's_order": {"agree": 17, "disagree": 1, "too_close_to_tell": 10}, "mean_difference": 4.11, "mean_absolute_difference_as_percent_of_the_mean_size": 12.7, "mean_absolute_difference_in_changes_between_members_as_percent_of_their_mean_size": 52.0}, "ωB97M-V in C-PCM against ωB97M-V": {"on_each_member's_sign": {"agree": 8, "disagree": 0}, "on_each_pair's_order": {"agree": 17, "disagree": 2, "too_close_to_tell": 9}, "mean_difference": 5.01, "mean_absolute_difference_as_percent_of_the_mean_size": 13.1, "mean_absolute_difference_in_changes_between_members_as_percent_of_their_mean_size": 50.5}, "CCSD(T) against ωB97M-V": {"on_each_member's_sign": {"agree": 4, "disagree": 0}, "on_each_pair's_order": {"agree": 5, "disagree": 0, "too_close_to_tell": 1}, "mean_difference": 6.32, "mean_absolute_difference_as_percent_of_the_mean_size": 13.3, "mean_absolute_difference_in_changes_between_members_as_percent_of_their_mean_size": 28.0}}}, {"quantity": "the free energy of the whole reaction with the neutral reagent, between separate molecules with no explicit water at 25 °C, in kJ/mol", "methods_and_checks": ["Each cluster is a free molecule, whose name gives the bond that breaks after a dash, or as atoms 1 and 2 of its SMILES, and one step's rate isn't a film's etch rate. The functionals' values are def2-TZVPD single points by PySCF 2.15.1, in SMD water unless another continuum is named, on B3LYP-D4's structures, which a learned potential proposed, and with B3LYP-D4's vibrations. Any CCSD(T) is Psi4 1.11's DLPNO, with MP2's correction to the basis limit and ωB97M-V's solvation. The separate reactants are the cluster alone, and the etchant with its waters, each at 1 mol/L but for water, which is pure.", "Against eight measured equilibria, ωB97M-V's net reactions are 28 kJ/mol (109%) too favourable for the four in which HF replaces a borate's OH, and 6 (47%) off on average for the rest.", {"for": ["HF"], "about": "Against the NBS tables (Wagman et al., J. Phys. Chem. Ref. Data 11, Suppl. 2, 1982), ωB97M-V in SMD hydrates a lone HF 14 kJ/mol (43%) too weakly, and a water 4 kJ/mol (16%) too strongly, which by itself makes the side with HF too high."}], "members": [{"member": "water", "ωB97M-V": -83.3, "PBE0-D3(BJ)": -71.0, "r²SCAN-D4": -85.8, "LC-ωPBE-D3(BJ)": -77.2, "CCSD(T)": -85.4, "ωB97M-V in C-PCM": -95.0}, {"member": "HF", "ωB97M-V": -95.0, "PBE0-D3(BJ)": -81.8, "r²SCAN-D4": -100.6, "LC-ωPBE-D3(BJ)": -86.8, "CCSD(T)": -99.7, "ωB97M-V in C-PCM": -104.3}, {"member": "H₂O₂, as an oxidant", "ωB97M-V": -432.7, "PBE0-D3(BJ)": -412.7, "r²SCAN-D4": -426.7, "LC-ωPBE-D3(BJ)": -428.0, "CCSD(T)": -445.4, "ωB97M-V in C-PCM": -426.8}, {"member": "peracetic acid, as an oxidant", "ωB97M-V": -436.1, "PBE0-D3(BJ)": -413.7, "r²SCAN-D4": -420.6, "LC-ωPBE-D3(BJ)": -432.4, "CCSD(T)": -446.0, "ωB97M-V in C-PCM": -428.3}], "agreement": {"margin": 4.0, "all methods": {"on_each_member's_sign": {"agree": 4, "disagree": 0}, "on_each_pair's_order": {"agree": 5, "disagree": 1}}, "PBE0-D3(BJ) against ωB97M-V": {"on_each_member's_sign": {"agree": 4, "disagree": 0}, "on_each_pair's_order": {"agree": 5, "disagree": 0, "too_close_to_tell": 1}, "mean_difference": 17.0, "mean_absolute_difference_as_percent_of_the_mean_size": 6.5, "mean_absolute_difference_in_changes_between_members_as_percent_of_their_mean_size": 2.7}, "r²SCAN-D4 against ωB97M-V": {"on_each_member's_sign": {"agree": 4, "disagree": 0}, "on_each_pair's_order": {"agree": 5, "disagree": 0, "too_close_to_tell": 1}, "mean_difference": 3.35, "mean_absolute_difference_as_percent_of_the_mean_size": 2.8, "mean_absolute_difference_in_changes_between_members_as_percent_of_their_mean_size": 5.1}, "LC-ωPBE-D3(BJ) against ωB97M-V": {"on_each_member's_sign": {"agree": 4, "disagree": 0}, "on_each_pair's_order": {"agree": 5, "disagree": 0, "too_close_to_tell": 1}, "mean_difference": 5.68, "mean_absolute_difference_as_percent_of_the_mean_size": 2.2, "mean_absolute_difference_in_changes_between_members_as_percent_of_their_mean_size": 1.1}, "CCSD(T) against ωB97M-V": {"on_each_member's_sign": {"agree": 4, "disagree": 0}, "on_each_pair's_order": {"agree": 5, "disagree": 0, "too_close_to_tell": 1}, "mean_difference": -7.35, "mean_absolute_difference_as_percent_of_the_mean_size": 2.8, "mean_absolute_difference_in_changes_between_members_as_percent_of_their_mean_size": 2.7}, "ωB97M-V in C-PCM against ωB97M-V": {"on_each_member's_sign": {"agree": 4, "disagree": 0}, "on_each_pair's_order": {"agree": 5, "disagree": 0, "too_close_to_tell": 1}, "mean_difference": -1.83, "mean_absolute_difference_as_percent_of_the_mean_size": 3.3, "mean_absolute_difference_in_changes_between_members_as_percent_of_their_mean_size": 5.3}}}]}